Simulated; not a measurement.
{"formula": "Ca2Ge", "space_group": "Pnma", "property": "point defect", "of": {"defect": "interstitial H"}, "method": {"name": "r²SCAN supercell at one k-point, searched from several starting structures in PBEsol, corrected for its size, and set against HSE06's band edges", "program": "VASP 6.6.1, with our DFT code for the band edges and the permittivity, and pydefect 0.10.1 for the correction", "known_error": "Hydrogen's levels were 0.07 eV from measured ones on average in eight semiconductors; formation energies were 0.5 eV off for Schottky and Frenkel pairs, nearly all in halides, and a like calculation of neutral oxygen vacancies was 0.8 eV off."}, "notes": ["Charges from +1 to −1 were calculated, in a supercell of 48 atoms whose images lie 11.8 Å apart. There, at one mean-value k-point, away from Γ, VASP relaxed twelve defect structures with PBEsol, and then, with r²SCAN, the best at each charge that the defect held. A relaxation stops, often at its first step in the second functional, once it is predicted to gain under 4 meV more in the first or 8 meV in the second, and that gain is counted. One that runs out of steps may have up to 50 meV left. The size correction (after Kumagai and Oba) uses a static permittivity of 23 to 27 by axis.", "H₂ is taken as no richer than at 1000 K and 1 bar, and all else is at 0 K.", "Only its likeliest places were calculated, so a lower one may have been missed. Only the nearest neighbours are listed, so longer bonds may be left out."], "caution": "Some of these results are doubtful; see the notes after them.", "values": {"host_band_gap_eV": 0.74, "stable_charges": [1, -1], "transition_levels": [{"charges": "+1/-1", "above_valence_band_eV": 0.12, "below_conduction_band_eV": 0.62}], "formation_energy_with_fermi_level_at_valence_band_top_eV": {"+1": 0.78, "-1": 1.01}, "formation_energy_with_fermi_level_in_mid_gap_eV": 0.64, "growth_for_these_energies": {"favours_the_defect": "most", "chemical_potentials_from_elements_at_0_K_eV": {"H": -0.72}, "in_equilibrium_with": ["solid CaH₂ from the Materials Project", "solid Ca₅Ge₃H from the Materials Project"]}}, "structure": {"cell": {"a": 7.654, "b": 4.832, "c": 9.015}, "sites": [["Ca", "4c", 0.0188, 0.25, 0.1768], ["Ca", "4c", 0.1531, 0.25, 0.5757], ["Ge", "4c", 0.2536, 0.25, 0.8966]], "relaxed_in": "r²SCAN", "starting_structure": "a calculated one from the Materials Project"}, "ground_state": {"method": "r²SCAN", "program": "our DFT code", "energy_above_hull_meV_per_atom": 0, "magnetic_order": "none"}, "notes_on_the_results": {"notes": ["Aligned by the mean electrostatic potential, HSE06's valence-band top lies 0.06 eV below r²SCAN's, and its conduction-band bottom 0.08 eV above r²SCAN's, whose gap is 0.60 eV with the supercell's settings. Unless it is said below, a deep level stays put while those edges move, so its depth changes by that edge's shift.", "The level (+1/−1) takes more than one electron at once (negative U), and there the charge 0 lies 0.11 eV higher by a hydrogen-like estimate.", "At a charge of +1, it has 1 Ge at 1.65 Å. At a charge of −1, it has 4 Ca at 2.13 to 2.28 Å.", "Another form of this crystal is 1 meV per atom lower, so this one may be unstable to a distortion that this supercell can't hold.", "The remaining notes are on the crystal's structure and ground state.", "At its size, the gap in r²SCAN is typically 20 to 40% too narrow, by our tests, and can be under half the real one."]}, "run_times": {"this_property": ["Our DFT code, r²SCAN single point (12 atoms, 45 k-points): 9 s on 4 vCPUs (AMD EPYC).", "Our DFT code, HSE06 single point with band energies (12 atoms, 54 k-points, bands at 3 k-points): 2.9 min on 16 vCPUs (AMD EPYC).", "Our DFT code, r²SCAN single point with band energies (12 atoms, 72 k-points, bands at 4 k-points): 10 s on 4 vCPUs (AMD EPYC).", "Our DFT code, r²SCAN DFPT Γ-point phonons, permittivity and Born charges with their ground state (12 atoms, 120 k-points, further k-points of its own for the field's response): 1.8 min on 16 vCPUs (AMD EPYC).", "pydefect, finite-size charge corrections, 12 runs: 2 s each on 4 vCPUs (AMD EPYC), summing to 24 s.", "Its runs, timed or not, include those on the perfect crystal, and any on an element, but not those behind its hull of competing phases."]}}